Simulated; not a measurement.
{"formula": "RbKAsH", "space_group": "Cm", "property": "spin–orbit splittings at the band edges", "method": {"name": "r²SCAN with spin–orbit coupling", "program": "dft", "known_error": "In our tests on 11 semiconductors with no atom heavier than tellurium, r²SCAN's split-off energies were typically 5% under the measured ones (in Carrier and Wei, arXiv:cond-mat/0403409), while its gaps are usually too narrow, and its spin splittings have had only one test against measurement (Sakano et al., arXiv:1205.3005)."}, "notes": ["The bands, and so the gap, were made self-consistent with spin–orbit coupling, with no atom moved.", "Coordinates of k are in the reciprocal axes of the conventional cell.", "The remaining notes are on the crystal's structure and ground state.", "The gap in r²SCAN+rVV10 is typically 20 to 30% too narrow, by our tests."], "structure": {"cell": {"a": 9.987, "b": 5.88, "c": 5.321, "beta": 120.73}, "sites": [["Rb", "2a", 0, 0, 0], ["K", "2a", 0.4552, 0, 0.4541], ["As", "2a", 0.7351, 0, 0.2669], ["H", "2a", 0.711, 0, 0.9582]], "relaxed_in": "r²SCAN+rVV10", "starting_structure": "a calculated one from the Alexandria database"}, "values": {"r²SCAN_gap_without_the_coupling_eV": 1.43, "r²SCAN_gap_with_the_coupling_eV": 1.43, "valence_top_at": "near k = (0.73, 0.51, −0.4)", "conduction_bottom_at": "Γ", "valence_spin_splitting_meV": 19, "conduction_spin_splitting_meV": 0, "conduction_spin_splitting_coefficient_α_eV_Å": 0.07}, "ground_state": {"method": "r²SCAN+rVV10", "program": "dft", "energy_above_hull_meV_per_atom": 27, "magnetic_order": "none"}, "notes_on_the_results": {"notes": ["Without the coupling, neither edge is a threefold level that lies clear of the other bands, so no split-off energy is given.", "Spins at the valence edge: the band's two branches lie 19 meV apart. The edge is a valley away from the k-points at which time reversal makes them meet, so it has no linear coefficient. Of such points the band comes nearest to the edge at the zone-boundary point k = (0, 0, 0.5), 6.6 meV lower, near which its branches part by 2αk, with α of 0.06 eV Å along [0 1 0] and next to nothing across it.", "Spins at the conduction edge: the band's two branches lie within 1 meV of each other. Near Γ they part by 2αk, with a linear coefficient α of 0.07 eV Å roughly across [0 0 1] and next to nothing along it. The spins circle round the point at right angles to k, in Rashba's pattern. Their component along any one axis makes up at most 55% of their squared length, with each direction of k weighted by its splitting squared. Rashba's pattern makes up 100% of the spins' squared length, with the same weights."]}, "run_times": {"this_property": ["r²SCAN single point, 2 runs (4 atoms): 9 s (72 k-points) and 17 s (300 k-points) on 4 vCPUs (Intel Xeon).", "r²SCAN single point with band energies, 3 runs (4 atoms, 72 k-points): from 11 s (bands at 15 k-points) to 20 s (bands at 145 k-points) on 4 vCPUs (Intel Xeon), summing to 46 s.", "r²SCAN+SOC single point with band energies (4 atoms, 72 k-points, with a search for the band edges over many further k-points): 16 s on 16 vCPUs (Intel Xeon).", "Together these used 9.1 vCPU-minutes."]}}